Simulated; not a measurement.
{"formula": "Mg5HfPd4", "space_group": "P4/mmm", "property": "relaxed structure and formation energy", "method": {"name": "r²SCAN", "program": "dft", "known_error": "On alloys and other crystals with few anions or none in our tests, it missed measured formation enthalpies by 0.05 eV per atom and volumes by 1.5% on average. Its competing phases and elements may have used any of our builds. Put on one zero, their energies agreed within 0.13 meV per atom in nine of ten, but about one magnetic run in fifty ended in another state."}, "notes": ["A learned potential took the relaxation's first steps, and DFT finished it. No distortion of lower symmetry was looked for, except any that an order of spins or orbitals brings, so the crystal may be unstable against one.", "The values with spin–orbit coupling rest on a further run, with no atom moved and the spins started along c. All the others leave it out.", "The hull is built from a list of measured and predicted phases of these elements, in the same method. Most of those were relaxed by a learned potential and then loosely by DFT, which in a few left the potential's cell as it was.", "In our tests the cohesive energies of 22 transition metals missed by 0.4 eV per atom on average, and a compound carries its elements' errors in proportion.", "The states at the Fermi level are averaged over about 0.1 eV.", "A label such as Mg1 counts that element's sites, in the structure's order.", "The formation energy is relative to hcp Mg, hcp Hf and fcc Pd (ferromagnetic in r²SCAN, unlike the real metal; the moments lower that metal by about 10 meV per Pd atom).", "Our list of phases has no other structure of this formula, so none was compared."], "caution": "Some of these results are doubtful; see the notes after them.", "values": {"formation_energy_eV_per_atom": -0.532, "energy_above_hull_meV_per_atom": 75, "cohesive_energy_eV_per_atom": 3.66, "band_gap_eV": 0.0, "states_at_fermi_level_per_eV_per_atom": 0.41, "unenhanced_sommerfeld_coefficient_mJ_per_K2_per_mol_of_atoms": 0.97, "density_g_per_cm3": 7.12, "volume_Å3_per_atom": 16.92, "magnetic_order": "antiferromagnetic", "kind_of_order_is_decided_in_this_method": true, "net_moment_μB_per_formula_unit": 0.0, "formation_energy_with_spin_orbit_eV_per_atom": -0.528, "band_gap_with_spin_orbit_eV": 0.0, "states_at_fermi_level_with_spin_orbit_per_eV_per_atom": 0.42, "dimensions_of_bonding": 3, "is_polar": false, "nearest_neighbours_Å": {"Mg–Pd": 2.72, "Hf–Hf": 3.09}, "neighbours": {"Mg1": "8 Pd at 2.74 Å and 4 Mg at 3.09 Å", "Mg2": "8 Pd (4 at 2.72 and 4 at 2.73 Å) and 4 Mg at 3.09 Å", "Mg3": "4 Pd at 2.73 Å, 4 Mg at 3.09 Å and 4 Hf at 3.17 Å", "Hf": "4 Hf at 3.09 Å and 8 Mg at 3.17 Å [cuboctahedron]", "Pd1": "8 Mg (4 at 2.73 and 4 at 2.74 Å) and 4 Pd at 3.09 Å", "Pd2": "8 Mg (4 at 2.72 and 4 at 2.73 Å) and 4 Pd at 3.09 Å"}, "shortest_distances_of_other_pairs_Å": {"Hf–Pd": 3.93}, "lowest_mixture_of_other_formulas": [{"formula": "Mg2Pd", "space_group": "Fd-3m", "share_of_atoms": 0.4, "formation_energy_eV_per_atom": -0.528, "structure_is_from": "the Materials Project"}, {"formula": "Mg5HfPd6", "space_group": "Immm", "share_of_atoms": 0.4, "formation_energy_eV_per_atom": -0.721, "structure_is_from": "Alexandria"}, {"formula": "MgHfPd", "space_group": "P4/nmm", "share_of_atoms": 0.2, "formation_energy_eV_per_atom": -0.537, "structure_is_from": "Alexandria"}], "energy_above_that_mixture_meV_per_atom": 75}, "structure": {"cell": {"a": 3.094, "c": 17.669}, "sites": [["Mg", "1a", 0, 0, 0], ["Mg", "2g", 0, 0, 0.1859], ["Mg", "2g", 0, 0, 0.37], ["Hf", "1d", 0.5, 0.5, 0.5], ["Pd", "2h", 0.5, 0.5, 0.0931], ["Pd", "2h", 0.5, 0.5, 0.2778]], "relaxed_in": "r²SCAN", "before_relaxation": {"source": "a calculated one from the Alexandria database", "space_group": "P4/mmm", "cell": {"a": 3.219, "c": 16.655}, "sites": [["Mg", "1a", 0, 0, 0], ["Mg", "2g", 0, 0, 0.1865], ["Mg", "2g", 0, 0, 0.3714], ["Hf", "1d", 0.5, 0.5, 0.5], ["Pd", "2h", 0.5, 0.5, 0.0932], ["Pd", "2h", 0.5, 0.5, 0.2796]]}}, "notes_on_the_results": {"notes": ["DFT often gives a metal weak moments that the real one lacks, so this one's may not be real.", "In its magnetic order, a distortion strains the crystal by up to 0.4% and shifts atoms by up to 0.02 Å, which is averaged out in the structure that is given."]}, "run_times": {"relaxation_and_ground_state": ["The learned potential PET-MAD, first guess at the structure, which DFT may not use (10 atoms): 14 s on 4 vCPUs (AMD EPYC).", "r²SCAN single point, 8 runs (10 atoms): from 12 s (196 k-points, light settings) to 59 s (484 k-points, spin-polarised) on 4 vCPUs (AMD EPYC), summing to 3.3 min.", "r²SCAN single point, 10 runs (spin-polarised): from 11 s (20 atoms, 128 k-points, light settings) to 89 s (40 atoms, 128 k-points) on 16 vCPUs (AMD EPYC), summing to 7.5 min.", "r²SCAN relaxation, 6 runs (spin-polarised): from 17 s (10 atoms, 484 k-points, 5 steps) to 2.4 min (40 atoms, 72 k-points, 7 steps) on 16 vCPUs (AMD EPYC), summing to 6.8 min.", "r²SCAN single point (20 atoms, 98 k-points, spin-polarised, light settings): 89 s on 4 vCPUs (AMD EPYC).", "r²SCAN single point with band energies (40 atoms, 128 k-points, bands at 102 k-points, spin-polarised): 3.2 min on 16 vCPUs (AMD EPYC).", "r²SCAN single point with density of states (40 atoms, 42 k-points, 336-point k-mesh for the density of states, spin-polarised): 91 s on 16 vCPUs (AMD EPYC).", "r²SCAN+SOC single point with density of states (40 atoms, 42 k-points, 336-point k-mesh for the density of states): 6.4 min on 16 vCPUs (AMD EPYC).", "Together these used 7.1 vCPU-hours."]}}